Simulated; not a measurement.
{"formula": "ScRh", "space_group": "Pm-3m", "property": "surface energy and work function", "of": {"face": "(1 1 1)", "termination": "half a plane of Rh, with Sc at 0.93 Å beneath it as cut"}, "method": {"name": "r²SCAN on a slab", "program": "dft", "known_error": "In our r²SCAN tests, work functions were 0.2 eV too low on average and up to 0.7 (37 faces of 16 crystals), and five elements' mean surface energies within 21% of measurement; compounds' are untested."}, "notes": ["The surface stress is rough: in our test on one face of a metal, it went from 0.8 to 1.9 N/m with the mesh and the thickness.", "The cut leaves half of one plane on each side, and a face that ends in a whole plane can have very different values.", "The cut breaks 33.6 Sc–Rh (2.78 Å), 16.8 Rh–Rh (3.21 Å) and 16.8 Sc–Sc (3.21 Å) bonds per nm², for the two new faces together.", "The slab is bare and stoichiometric. A learned potential (PET-OMat) chose its cut and starting positions, from which r²SCAN relaxed it. A reconstruction may have been missed, and no other thickness was tried."], "values": {"surface_energy_J_per_m2": 2.01, "work_function_eV": 3.64, "tensile_surface_stress_averaged_over_directions_N_per_m": 2.1, "outer_atoms_move_out_from_slab_middle_A": {"Rh": -0.42}}, "structure": {"cell": {"a": 3.21}, "sites": [["Sc", "1a", 0, 0, 0], ["Rh", "1b", 0.5, 0.5, 0.5]], "relaxed_in": "r²SCAN", "starting_structure": "a measured one from the Crystallography Open Database", "slab": {"atoms": 32, "thickness_A": 14.8, "surface_cell": {"a": 4.54, "b": 7.86, "gamma": 90.0}}}, "ground_state": {"method": "r²SCAN", "program": "dft", "energy_above_hull_meV_per_atom": 0, "magnetic_order": "none"}, "notes_on_the_results": {"notes": ["Another cut of this face gives 2.06 J/m², as the mean of its two sides."]}, "run_times": {"this_property": ["The learned potential PET-OMat, first guess at the structure, which DFT may not use (2 atoms): 9 s on 4 vCPUs (AMD EPYC).", "The learned potential PET-OMat, screening and relaxations of candidate slabs, 3 runs (at most 112 atoms): from 17 s (1 face) to 34 s (7 faces) on 16 vCPUs, summing to 70 s.", "r²SCAN relaxation in a fixed cell, 6 runs (cell with vacuum): from 14 s (10 atoms, 144 k-points, 4 steps) to 36 s (32 atoms, 40 k-points, 5 steps) on 16 vCPUs (AMD EPYC), summing to 2.0 min.", "r²SCAN single point, 4 runs (cell with vacuum): from 17 s (20 atoms, 144 k-points) to 38 s (32 atoms, 84 k-points) on 16 vCPUs (AMD EPYC), summing to 92 s.", "r²SCAN single point, 7 runs: from 10 s (2 atoms, 6,069 k-points) to 46 s (16 atoms, 144 k-points, cell with vacuum) on 4 vCPUs (AMD EPYC), summing to 3.0 min.", "Together these used 88 vCPU-minutes.", "These runs were for 6 cuts of its faces together."]}}